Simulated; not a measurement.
{"formula": "Sc8MnGa2", "space_group": "Immm", "property": "altermagnetism and spin splitting", "method": {"name": "r²SCAN", "program": "dft", "known_error": "Its classing of a given order agreed with a second analysis for all 137 antiferromagnets in our tests, so it is as sure as the calculated order and structure."}, "notes": ["These values belong to the calculated collinear order, which may well not be the real one, and another order would have others.", "The remaining notes are on the crystal's structure and ground state.", "r²SCAN can give a metal moments that are too large, or that the real one lacks, and can choose the wrong order."], "caution": "The crystal's structure or ground state is in some doubt; see the notes after the results.", "values": {"is_altermagnet": false, "largest_spin_moment_within_a_sphere_μB": 3.99}, "structure": {"cell": {"a": 4.616, "b": 7.432, "c": 13.854}, "sites": [["Sc", "4g", 0, 0.297, 0], ["Sc", "4i", 0, 0, 0.1475], ["Sc", "8l", 0, 0.2179, 0.3484], ["Mn", "2b", 0, 0.5, 0.5], ["Ga", "4j", 0.5, 0, 0.3056]], "relaxed_in": "r²SCAN", "starting_structure": "a calculated one from the Alexandria database"}, "ground_state": {"method": "r²SCAN", "program": "dft", "energy_above_hull_meV_per_atom": 62, "magnetic_order": "antiferromagnetic"}, "notes_on_the_results": {"notes": ["In the calculated order, spins are parallel out to 7.43 Å, and opposed in all of the Mn–Mn pairs at 8.19 Å and in none at 8.75 Å. The real crystal's pattern can be another.", "It isn't an altermagnet, since a translation takes one spin's atoms to the other's, which makes the two spins' bands the same at every k-point. None of the orders that were searched is one.", "The remaining notes are on the crystal's structure and ground state.", "The crystal's relaxation moved far from the starting structure."]}}